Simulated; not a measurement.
{"formula": "Ni3Cu2Al3", "space_group": "P-1", "property": "plasma frequency and Fermi velocity", "method": {"name": "r²SCAN", "program": "The DFT code and BoltzTraP2 26.3.1", "known_error": "In our tests on 28 metals, its plasma frequencies missed the measured ones by 13% in the median and were mostly too high, most of all in the magnets Fe and FeSn, at 1.7 and 2.6 times the measured."}, "notes": ["BoltzTraP2 interpolated the bands from 12964 irreducible k-points. The sums over the Fermi surface are at 300 K, without spin–orbit coupling. The plasma frequency is Drude's, unscreened. All electrons are taken to have one mean free path λ, which isn't calculated. Correlations that make electrons heavier are left out."], "values": {"plasma_frequency_eV": 4.26, "rms_fermi_velocity_1e5_m_per_s": 4.53, "resistivity_times_mean_free_path_1e-16_ohm_m2": 13.0, "lowest_plasma_frequency_eV": 3.85, "highest_plasma_frequency_eV": 4.6, "resistivity_times_mean_free_path_along_best_axis_1e-16_ohm_m2": 11.6, "resistivity_times_mean_free_path_along_worst_axis_1e-16_ohm_m2": 14.8}, "structure": {"cell": {"a": 5.023, "b": 6.581, "c": 6.57, "alpha": 78.44, "beta": 69.51, "gamma": 68.9}, "sites": [["Ni", "2i", 0.1497, 0.4486, 0.1871], ["Ni", "2i", 0.1675, 0.9502, 0.7133], ["Ni", "2i", 0.1712, 0.703, 0.4505], ["Cu", "2i", 0.3127, 0.3022, 0.5493], ["Cu", "2i", 0.3525, 0.7938, 0.0468], ["Al", "2i", 0.144, 0.1992, 0.9496], ["Al", "2i", 0.3129, 0.0451, 0.3219], ["Al", "2i", 0.3641, 0.5508, 0.7772]], "relaxed_in": "r²SCAN", "starting_structure": "a calculated one from the Alexandria database"}, "ground_state": {"method": "r²SCAN", "program": "dft", "energy_above_hull_meV_per_atom": 108, "magnetic_order": "none"}, "notes_on_the_results": {"notes": ["The plasma frequency is 4.60 eV at 23° from the normal to the bc plane, 4.30 at 7° from [11−1] and 3.85 at 17° from c, with a root mean square of 4.26. On their own k-mesh, these sums have 0.40 states per eV and atom at the Fermi level.", "The resistivity times λ is 11.6 × 10⁻¹⁶ Ω m² at 22° from the normal to the bc plane, 13.1 at 9° from [11−1] and 14.8 at 15° from c, with a harmonic mean of 13.0."]}, "run_times": {"this_property": ["r²SCAN single point with band energies, 34 runs (16 atoms, 280 k-points): from 21 s (bands at 504 k-points) to 88 s (bands at 720 k-points) on 16 vCPUs, summing to 31 min.", "BoltzTraP2, band interpolation and Boltzmann transport, 3 runs (16 atoms): from 4 s (7 bands, 221 irreducible k-points) to 12 s (8 bands, 1,514 irreducible k-points) on 4 vCPUs (Intel Xeon), summing to 25 s.", "BoltzTraP2, band interpolation and Boltzmann transport, 2 runs (16 atoms, 8 bands): 49 s (4,694 irreducible k-points) and 7.5 min (12,964 irreducible k-points) on 32 vCPUs (AMD EPYC).", "Together these used 13 vCPU-hours."]}}